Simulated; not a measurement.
{"formula": "C7H5NSSe", "space_group": "P2_1/c", "property": "Bader charges", "method": {"name": "r²SCAN+rVV10, with Bader's analysis of the density", "program": "our DFT code", "known_error": "In our tests on over 100 crystals, our DFT code's and VASP's mean charges of an element differed by 0.01 e in the median, and by about 0.3 e at most, in perchlorates, where our DFT code's match a calculation with all the electrons."}, "notes": ["Sites are numbered by element in the order of the structure's list, and are given only where an element's atoms differ by 0.05 e or more.", "A Bader charge is not an oxidation state: in a salt it's usually smaller, and in an alloy it also counts how the atoms share the space.", "Our own script averages the atoms' charges, and gives any maximum of the density on a bond between two like atoms of a non-metal or metalloid to those atoms.", "The remaining notes are on the crystal's structure and ground state.", "In a crystal of molecules, the gap in r²SCAN+rVV10 was typically 35 to 45% narrower than by G₀W₀ in our tests."], "structure": {"cell": {"a": 8.046, "b": 6.012, "c": 15.555, "beta": 108.55}, "sites": [["C", "4e", 0.0042, 0.1464, 0.1248], ["C", "4e", 0.0542, 0.6892, 0.8282], ["C", "4e", 0.0956, 0.0411, 0.9092], ["C", "4e", 0.2148, 0.7098, 0.813], ["C", "4e", 0.2573, 0.0599, 0.8953], ["C", "4e", 0.3155, 0.6032, 0.3469], ["C", "4e", 0.479, 0.7186, 0.6021], ["H", "4e", 0.0264, 0.0438, 0.6968], ["H", "4e", 0.0477, 0.1699, 0.9441], ["H", "4e", 0.1307, 0.1652, 0.1147], ["H", "4e", 0.2597, 0.5846, 0.7755], ["H", "4e", 0.3585, 0.1402, 0.4637], ["N", "4e", 0.376, 0.2324, 0.9228], ["Se", "4e", 0.3012, 0.58, 0.0797], ["S", "4e", 0.4828, 0.0246, 0.1624]], "relaxed_in": "r²SCAN+rVV10", "starting_structure": "a measured one from the Crystallography Open Database"}, "values": {"mean_charges_e": {"C": 0.05, "H": 0.16, "N": -1.34, "Se": -0.12, "S": 0.3}, "charges_of_unlike_sites_e": {"C1": -0.02, "C2": -0.03, "C3": 0.01, "C4": 0.01, "C5": 0.41, "C6": -0.21, "C7": 0.21, "H1": 0.07, "H2": 0.09, "H3": 0.05, "H4": 0.07, "H5": 0.49}, "mean_basin_volumes_Å3": {"C": 10.6, "H": 5.8, "N": 13.5, "Se": 36.6, "S": 24.6}}, "ground_state": {"method": "r²SCAN+rVV10", "program": "our DFT code", "energy_above_hull_meV_per_atom": 203, "magnetic_order": "none"}, "run_times": {"this_property": ["Our DFT code, r²SCAN+rVV10 single point with Bader charges (60 atoms, 60 k-points): 30 s on 16 vCPUs (AMD EPYC)."]}}